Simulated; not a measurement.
{"formula": "TiAu4Al", "space_group": "Cmmm", "property": "electric field gradients and quadrupole couplings", "method": {"name": "r²SCAN", "program": "dft", "known_error": "These runs use's own PAW data, which differ from the ground state's."}, "notes": ["The gradients are for atoms at rest. Vzz is the tensor's principal value of largest size. A coupling is the size of eQVzz/h, for the isotope's tabulated quadrupole moment Q (Stone, IAEA, INDC(NDS)-0833, 2021). A site's number counts its element's sites in the structure's order.", "Spin–orbit coupling is left out, which can move the gradients at and beside Au. In our tests it moved some heavy elements' by next to nothing, and Bi's in Bi₂Se₃ by over half."], "caution": "Some of these results are doubtful; see the notes after them.", "values": {"sites": {"Ti": {"Vzz_1e21_V_per_m2": -3.21, "asymmetry": 0.02, "isotope": "49Ti", "quadrupole_coupling_size_MHz": 19.1, "highest_NQR_line_MHz": 4.1}, "Au1": {"Vzz_1e21_V_per_m2": -15.7, "asymmetry": 0.32, "Vzz_axis": "along b (along its bonds to Au and Ti)", "isotope": "197Au", "quadrupole_coupling_size_MHz": 208, "highest_NQR_line_MHz": 106}, "Au2": {"Vzz_1e21_V_per_m2": -9.59, "asymmetry": 0.07, "Vzz_axis": "along b (along its bonds to Al and Au)", "isotope": "197Au", "quadrupole_coupling_size_MHz": 127, "highest_NQR_line_MHz": 63.5}, "Al": {"Vzz_1e21_V_per_m2": 0.29, "asymmetry": 0.71, "isotope": "27Al", "quadrupole_coupling_size_MHz": 1.02, "highest_NQR_line_MHz": 0.282}}}, "structure": {"cell": {"a": 4.81, "b": 8.581, "c": 4.811}, "sites": [["Ti", "2a", 0, 0, 0], ["Au", "4i", 0, 0.3375, 0], ["Au", "4j", 0, 0.1611, 0.5], ["Al", "2c", 0.5, 0, 0.5]], "relaxed_in": "r²SCAN", "starting_structure": "a guess, made by putting other elements into another crystal's structure, and relaxing or resizing it with learned potentials"}, "ground_state": {"method": "r²SCAN", "program": "dft", "energy_above_hull_meV_per_atom": 0, "magnetic_order": "none"}, "notes_on_the_results": {"notes": ["By Löwdin's projections in the DFT code, Au1's d orbitals hold 9.61 electrons, and dxy + dx²−y² − (dxz + dyz)/2 − dz² is +0.04, with z along the axis of Vzz; Au2's d orbitals hold 9.63 electrons, and dxy + dx²−y² − (dxz + dyz)/2 − dz² is +0.03, with z along the axis of Vzz. These counts move charge from anions to cations, so they compare only between sites with like neighbours, and to about 0.03 electron. A positive imbalance makes Vzz more positive, but uneven p orbitals, which aren't counted, often outweigh it.", "The gradient at Au1 and Au2 is less sure than the known error says. Those of linear gold(I) were 11 to 38% too small, and those of square-planar gold(III) up to 1.9 mm/s off, most of all where the measured one is near zero.", "At Ti and Al, a coarser mesh of k-points may change the gradient by up to a quarter, or by 0.04 × 10²¹ V/m² where it is small.", "The remaining notes are on the crystal's structure and ground state.", "Learned potentials relaxed some other structures of this formula and put them higher, and DFT didn't calculate them, so one may still be lower."]}, "run_times": {"this_property": ["r²SCAN single point with electric field gradients (6 atoms, 3,888 k-points): 50 s on 4 vCPUs (Intel Xeon).", "r²SCAN single point with electric field gradients on a coarser k-mesh as a check (6 atoms, 1,890 k-points): 55 s on 4 vCPUs (Intel Xeon).", "r²SCAN single point (6 atoms, 800 k-points): 20 s on 4 vCPUs (AMD EPYC).", "Together these used 8.3 vCPU-minutes."]}}